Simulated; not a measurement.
{"formula": "Mo3NiB3", "space_group": "Cmcm", "property": "surface energy and work function", "of": {"face": "(0 0 1)", "termination": "half a plane of Ni, with MoB at 1.14 Å beneath it as cut"}, "method": {"name": "r²SCAN on a slab", "program": "dft", "known_error": "In our r²SCAN tests, work functions were 0.2 eV too low on average and up to 0.7 (37 faces of 16 crystals), and five elements' mean surface energies within 21% of measurement; compounds' are untested."}, "notes": ["The slab has no spin, so any moment that Ni would take up at the face is left out.", "The surface stress is rough: in our test on one face of a metal, it went from 0.8 to 1.9 N/m with the mesh and the thickness.", "The cut leaves half of one plane on each side, and a face that ends in a whole plane can have very different values.", "The cut breaks 29.9 Mo–Ni (2.66 to 2.68 Å), 15.0 Mo–B (2.51 Å), 15.0 Mo–Mo (2.89 Å) and 15.0 Ni–B (2.08 Å) bonds per nm², for the two new faces together.", "The slab is bare and stoichiometric. A learned potential (PET-OMat) chose its cut and starting positions, from which r²SCAN relaxed it. A reconstruction may have been missed, and no other thickness was tried."], "structure": {"cell": {"a": 3.177, "b": 8.41, "c": 10.73}, "sites": [["Mo", "4c", 0, 0.0006, 0.25], ["Mo", "8f", 0, 0.287, 0.1086], ["Ni", "4a", 0, 0, 0], ["B", "4c", 0, 0.7065, 0.25], ["B", "8f", 0, 0.4122, 0.6039]], "relaxed_in": "r²SCAN", "starting_structure": "a calculated one from the Materials Project", "slab": {"atoms": 28, "thickness_A": 10.7, "surface_cell": {"a": 3.18, "b": 8.41, "gamma": 90.0}}}, "values": {"surface_energy_J_per_m2": 3.35, "work_function_eV": 4.66, "tensile_surface_stress_averaged_over_directions_N_per_m": 3.8, "outer_atoms_move_out_from_slab_middle_A": {"Ni": -0.12}}, "ground_state": {"method": "r²SCAN", "program": "dft", "energy_above_hull_meV_per_atom": 0, "magnetic_order": "none"}, "notes_on_the_results": {"notes": ["Another cut of this face gives 3.44 J/m², as the mean of its two sides."]}, "run_times": {"this_property": ["The learned potential PET-OMat, first guess at the structure, which DFT may not use (14 atoms): 17 s on 4 vCPUs (AMD EPYC).", "The learned potential PET-OMat, screening and relaxations of candidate slabs, 4 runs: from 32 s (at most 112 atoms, 1 face) to 3.7 min (at most 112 atoms, 13 faces) on 16 vCPUs, summing to 6.0 min.", "r²SCAN relaxation in a fixed cell, 4 runs (cell with vacuum): from 22 s (14 atoms, 144 k-points, 5 steps) to 2.7 min (98 atoms, 20 k-points, 7 steps) on 16 vCPUs (AMD EPYC), summing to 5.5 min.", "r²SCAN single point, 8 runs: from 23 s (14 atoms, 2,023 k-points) to 1.9 min (98 atoms, 42 k-points, cell with vacuum) on 16 vCPUs (AMD EPYC), summing to 6.8 min.", "Together these used 4.9 vCPU-hours.", "These runs were for 4 cuts of its faces together."]}}